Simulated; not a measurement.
{"material": "amorphous SiO₂/largely crystalline HfO₂ with an oxide layer of 50% Be and 50% Ho, at 10.9×10¹⁴ cations/cm²", "family": "thinner and thicker dipole layers between amorphous silica and largely crystalline hafnia", "design": {"dopant": "Ho", "codopant": "Be", "share": 50, "cations": 12}, "added_cations_1e14_per_cm2": {"Be": 5.44, "Ho": 5.44}, "method": "Learned potentials made this structure. NEP89 quenched the two films, and PET-MAD relaxed them, and then, with every mass set to 25 u, melted the middle of the stack at 5000 K, held it at 3200 K for 4.5 ps, cooled it to 1400 K in 9 ps and then to 100 K, and relaxed it. r²SCAN in our DFT code at 500 eV (PAW, Γ point, dipole correction) then relaxed it for up to 12 steps, towards 0.12 eV/Å. Atoms tagged 0 stayed where the potentials put them, and those tagged 2 moved as one body. The undoped stacks' and crystalline oxides' values were calculated beforehand in our DFT code, with the same PAW files. A threshold shift is the vacuum step of a blank, which is the same stack with a layer of HfO₂, less this stack's. The learned potential is poor for open 4f shells, so it melted Y in place of Ho, and only the DFT relaxation tells the two apart. There Ho is trivalent, with its 4f electrons held in the core, so their levels are left out of the gap. The blank's layer has as many cations as this one. What HSE06 adds to the blank is taken from a blank with eight. No cell was tested for whether bonds still join the silica to the hafnia.", "check_against_measurements": "At this dose the method failed its check. With La, Al and Y, mean shifts from the blank were 0.37 V off, where predicting no shift gives 0.29, though the three came out in the measured order. From the stack with no layer, which wasn't the check's zero, they were 0.20 V off. The measured values were interpolated or scaled from other doses, and the other elements and quantities are unchecked at this one. No measured shift was compared for Be. No measured shift was compared for Ho.", "limits": "There is no silicon channel, gate metal or fixed charge, and the layer was put at the interface by hand. The potentials have no explicit long-range electrostatics. PET-MAD's energies favour large dipoles more than r²SCAN's do, so it probably exaggerates differences between layers. The slab's free faces can set its gap. The melt's height is fixed by an assumed volume for each oxide, which the added thickness mostly repeats.", "note": "This is one small glass. Its step scatters from glass to glass by 0.6 to 1.2 V, depending on the layer, so only the mean of many is a prediction. A state's shares are as our DFT code divides it among the atoms, and another division would give other shares.", "caution": "Some of these results are doubtful; see the notes after them.", "zero_of_the_shifts": "The blank only adds HfO₂ to HfO₂, which should shift nothing, yet its vacuum step lies 0.41 ± 0.05 V from that of the stack with no layer, for an unknown cause. So the zero of these shifts is unsure by about that much, and those from the blank were mostly more negative than the measured ones. This layer's mean shift is negative from the blank and positive from the stack with no layer, so the calculation doesn't show which way it moves a threshold.", "threshold_shift_of_all_cells_V": {"mean": -0.375, "standard_error": 0.075, "cells": 128, "mean_from_the_stack_with_no_layer": 0.035}, "r2SCAN": {"vacuum_step_hafnia_less_silica_eV": -0.17, "slab_gap_eV": 3.858, "highest_filled_state_shares": {"Si": 0.0, "O": 0.95, "Hf": 0.05, "Be": 0.0, "Ho": 0.0}, "lowest_empty_state_shares": {"Si": 0.12, "O": 0.58, "Hf": 0.04, "Be": 0.01, "Ho": 0.24}, "threshold_shift_V": -1.454, "largest_force_left_eV_per_angstrom": 0.118, "dopants": {"Be": {"effective_coordination_number": 3.21, "oxygen_bond_angstrom": 1.579, "share_of_its_oxygens_on_Si": 0.75, "share_of_its_oxygens_on_Hf": 0.25}, "Ho": {"effective_coordination_number": 5.0, "oxygen_bond_angstrom": 2.245, "share_of_its_oxygens_on_Si": 0.6, "share_of_its_oxygens_on_Hf": 0.4}}, "Si_O_Si_bridges": 36, "oxygens_on_one_Si": 24, "O_O_bonds": 0}, "structure_from_the_learned_potentials": {"cell_angstrom": [10.5, 10.5, 29.0], "elements": "Si Si O O O O Si Si O Si Si Si O O Si O O O O O Si Si Si O Si Si O O Si Si O Si O O O O O Si Si O O O O O O O O O O O Si O Si O O O Si O O O Si O O O O O O O O Si Si O O O O O Hf Hf Hf O O O Hf O O O O O Hf O Hf O Hf O O O O Hf O O Hf O Hf Hf Hf O O Hf Hf O Hf O O O O O Hf O O O O O Hf Hf Hf O Hf O Hf O O O O O O Hf O O O O O Hf O Hf Be O Ho O Be O O O O Ho O O O Be O O O O Be Be Ho Ho Ho Ho O Be O", "tags": "111011101000100000101010100111110001000011100110010010100101111001100101112111111212122221212121122212221112112222121112212121122211112222221121111111111111111111111111111", "positions_angstrom": [[3.134, 7.103, 15.475], [8.211, 0.993, 9.0], [1.875, 5.777, 9.389], [2.651, 1.291, 7.008], [3.88, 9.465, 13.452], [0.161, 8.843, 11.358], [4.61, 9.731, 14.893], [8.625, 1.405, 5.899], [8.054, 7.518, 12.302], [2.862, 2.906, 6.939], [1.826, 6.92, 8.292], [10.411, 3.842, 5.849], [9.507, 1.603, 14.371], [6.499, 3.457, 7.172], [7.624, 4.631, 7.216], [4.256, 3.054, 6.017], [7.015, 5.874, 6.392], [8.949, 10.359, 5.476], [5.982, 9.128, 11.843], [7.37, 8.236, 5.351], [0.145, 10.366, 10.747], [3.783, 0.12, 7.046], [2.651, 4.35, 9.749], [3.461, 9.398, 6.015], [6.732, 7.793, 11.38], [7.291, 8.768, 8.557], [8.755, 1.414, 7.542], [5.655, 6.62, 11.266], [0.306, 1.77, 13.394], [7.927, 3.955, 10.107], [0.299, 0.667, 12.182], [8.769, 2.61, 17.702], [2.096, 7.242, 5.146], [6.136, 8.044, 7.667], [7.091, 1.838, 5.413], [4.068, 4.74, 10.417], [9.135, 4.276, 6.762], [0.604, 6.722, 5.633], [6.324, 7.329, 6.203], [3.176, 3.6, 8.397], [0.431, 3.252, 12.852], [3.243, 9.197, 11.051], [7.817, 2.362, 9.75], [7.843, 4.937, 8.78], [9.776, 2.42, 5.267], [7.562, 7.944, 9.924], [1.636, 8.341, 9.032], [1.421, 3.504, 6.432], [3.222, 7.095, 7.468], [1.56, 3.562, 10.571], [3.409, 7.758, 5.99], [8.639, 8.682, 7.598], [8.869, 5.532, 15.767], [4.869, 7.239, 5.482], [4.321, 5.988, 15.322], [10.0, 7.893, 5.368], [8.78, 8.806, 5.949], [1.472, 0.188, 9.874], [7.026, 10.352, 8.805], [6.651, 4.252, 11.035], [5.274, 5.026, 11.444], [9.821, 5.876, 17.07], [4.833, 4.667, 12.899], [5.224, 0.85, 6.821], [3.758, 9.966, 8.507], [4.118, 8.407, 15.818], [3.882, 0.542, 15.52], [0.204, 5.249, 5.012], [0.657, 6.54, 7.25], [2.612, 9.544, 9.603], [5.748, 2.313, 6.3], [9.325, 0.254, 9.934], [6.165, 10.191, 14.936], [6.288, 2.56, 20.296], [7.936, 2.456, 23.982], [8.935, 9.443, 19.864], [7.508, 9.515, 18.451], [4.98, 4.184, 19.763], [2.118, 9.448, 18.437], [2.298, 4.261, 18.363], [3.709, 2.555, 20.253], [2.686, 5.961, 23.976], [10.058, 7.664, 19.969], [10.378, 2.459, 23.925], [2.002, 7.338, 14.329], [7.938, 5.955, 23.977], [2.68, 9.46, 23.98], [10.332, 7.712, 21.968], [9.083, 7.708, 23.555], [0.759, 7.78, 18.326], [6.496, 9.456, 22.455], [4.686, 2.899, 17.986], [9.084, 0.705, 23.557], [8.687, 6.591, 19.264], [7.609, 4.203, 22.166], [10.106, 2.56, 16.752], [3.447, 0.399, 18.839], [3.83, 0.707, 23.555], [5.082, 0.706, 21.97], [7.611, 0.704, 22.169], [2.367, 2.249, 18.761], [5.083, 7.705, 21.968], [3.83, 7.709, 23.552], [3.832, 4.208, 23.557], [10.228, 0.666, 19.912], [4.708, 5.513, 17.898], [0.91, 0.652, 18.243], [1.246, 5.961, 22.449], [5.924, 6.642, 16.512], [6.26, 5.826, 20.296], [6.496, 5.955, 22.454], [7.61, 7.707, 22.167], [5.082, 4.206, 21.972], [10.334, 0.707, 21.969], [2.213, 6.471, 16.674], [10.379, 5.96, 23.922], [3.528, 4.193, 16.597], [2.639, 4.294, 14.693], [0.941, 2.253, 20.234], [2.36, 7.711, 22.161], [2.361, 0.71, 22.164], [1.527, 1.105, 14.346], [6.495, 2.453, 22.455], [5.18, 7.427, 19.86], [1.244, 9.46, 22.45], [9.031, 9.12, 16.926], [5.143, 0.987, 19.835], [10.374, 9.46, 23.924], [1.247, 2.459, 22.452], [2.685, 2.46, 23.981], [8.754, 1.22, 18.593], [1.531, 9.326, 16.49], [6.324, 7.901, 18.087], [6.216, 0.463, 18.113], [5.121, 9.456, 23.923], [9.083, 4.204, 23.552], [5.127, 2.456, 23.929], [5.129, 5.96, 23.928], [7.932, 9.456, 23.988], [2.361, 4.209, 22.166], [0.97, 6.165, 20.306], [2.328, 6.194, 18.883], [10.333, 4.205, 21.967], [0.073, 7.853, 16.323], [9.105, 2.783, 15.405], [8.613, 3.923, 18.557], [8.011, 8.813, 14.174], [4.884, 3.427, 15.309], [4.458, 9.261, 12.008], [10.286, 9.219, 14.59], [7.394, 5.368, 16.356], [6.098, 9.439, 20.221], [2.451, 2.346, 16.633], [0.812, 5.125, 14.031], [3.743, 5.86, 20.243], [0.58, 5.729, 12.036], [6.689, 7.587, 15.031], [2.682, 1.479, 15.408], [9.447, 6.791, 14.854], [3.457, 8.012, 18.879], [9.337, 4.258, 14.904], [9.321, 4.435, 10.78], [8.981, 5.381, 18.41], [4.194, 4.33, 14.181], [0.019, 0.473, 16.16], [9.703, 6.777, 10.941], [5.716, 1.734, 16.305], [1.541, 9.239, 13.224], [1.046, 9.52, 20.261], [0.388, 4.122, 11.415], [7.784, 2.42, 16.374]]}, "structure_after_r2SCAN": {"cell_angstrom": [10.5, 10.5, 29.0], "elements": "Si Si O O O O Si Si O Si Si Si O O Si O O O O O Si Si Si O Si Si O O Si Si O Si O O O O O Si Si O O O O O O O O O O O Si O Si O O O Si O O O Si O O O O O O O O Si Si O O O O O Hf Hf Hf O O O Hf O O O O O Hf O Hf O Hf O O O O Hf O O Hf O Hf Hf Hf O O Hf Hf O Hf O O O O O Hf O O O O O Hf Hf Hf O Hf O Hf O O O O O O Hf O O O O O Hf O Hf Be O Ho O Be O O O O Ho O O O Be O O O O Be Be Ho Ho Ho Ho O Be O", "tags": "111011101000100000101010100111110001000011100110010010100101111001100101112111111212122221212121122212221112112222121112212121122211112222221121111111111111111111111111111", "positions_angstrom": [[3.055, 7.09, 15.461], [8.236, 0.973, 9.006], [1.872, 5.773, 9.381], [2.651, 1.291, 7.008], [3.82, 9.441, 13.463], [0.188, 8.823, 11.397], [4.551, 9.707, 14.902], [8.625, 1.405, 5.899], [8.081, 7.49, 12.306], [2.862, 2.906, 6.939], [1.826, 6.92, 8.292], [10.411, 3.842, 5.849], [9.451, 1.594, 14.379], [6.499, 3.457, 7.172], [7.624, 4.631, 7.216], [4.256, 3.054, 6.017], [7.015, 5.874, 6.392], [8.949, 10.359, 5.476], [5.992, 9.058, 11.954], [7.37, 8.236, 5.351], [0.16, 10.34, 10.767], [3.783, 0.12, 7.046], [2.63, 4.343, 9.752], [3.461, 9.398, 6.015], [6.746, 7.761, 11.398], [7.291, 8.768, 8.557], [8.755, 1.414, 7.542], [5.702, 6.564, 11.258], [0.25, 1.751, 13.413], [7.926, 3.95, 10.109], [0.233, 0.659, 12.192], [8.697, 2.595, 17.695], [2.096, 7.242, 5.146], [6.136, 8.044, 7.667], [7.091, 1.838, 5.413], [4.034, 4.742, 10.433], [9.135, 4.276, 6.762], [0.604, 6.722, 5.633], [6.324, 7.329, 6.203], [3.176, 3.6, 8.397], [0.412, 3.234, 12.871], [3.325, 9.114, 11.013], [7.889, 2.348, 9.764], [7.843, 4.937, 8.78], [9.776, 2.42, 5.267], [7.548, 7.961, 9.934], [1.635, 8.343, 9.025], [1.421, 3.504, 6.432], [3.222, 7.095, 7.468], [1.516, 3.56, 10.551], [3.409, 7.758, 5.99], [8.639, 8.682, 7.598], [8.803, 5.514, 15.763], [4.869, 7.239, 5.482], [4.235, 5.974, 15.316], [10.0, 7.893, 5.368], [8.78, 8.806, 5.949], [1.516, 0.167, 9.943], [7.026, 10.352, 8.805], [6.606, 4.17, 10.996], [5.266, 4.99, 11.44], [9.78, 5.847, 17.051], [4.824, 4.635, 12.896], [5.224, 0.85, 6.821], [3.758, 9.966, 8.507], [4.038, 8.39, 15.821], [3.835, 0.524, 15.524], [0.204, 5.249, 5.012], [0.657, 6.54, 7.25], [2.641, 9.516, 9.622], [5.748, 2.313, 6.3], [9.359, 0.194, 9.898], [6.117, 10.124, 14.967], [6.209, 2.53, 20.275], [7.857, 2.43, 23.968], [8.857, 9.419, 19.844], [7.412, 9.495, 18.447], [4.916, 4.161, 19.751], [2.039, 9.436, 18.419], [2.236, 4.24, 18.332], [3.63, 2.542, 20.216], [2.607, 5.935, 23.962], [9.97, 7.644, 19.954], [10.298, 2.433, 23.911], [1.917, 7.328, 14.317], [7.859, 5.929, 23.963], [2.6, 9.434, 23.966], [10.252, 7.686, 21.954], [9.003, 7.682, 23.541], [0.66, 7.784, 18.306], [6.416, 9.43, 22.441], [4.65, 2.878, 17.955], [9.004, 0.679, 23.543], [8.601, 6.59, 19.219], [7.529, 4.177, 22.151], [10.037, 2.545, 16.748], [3.36, 0.389, 18.818], [3.75, 0.681, 23.541], [5.002, 0.68, 21.956], [7.532, 0.678, 22.155], [2.261, 2.233, 18.751], [5.003, 7.679, 21.954], [3.75, 7.683, 23.538], [3.753, 4.182, 23.543], [10.143, 0.631, 19.899], [4.644, 5.483, 17.867], [0.811, 0.622, 18.219], [1.167, 5.935, 22.435], [5.854, 6.615, 16.5], [6.179, 5.812, 20.273], [6.417, 5.929, 22.44], [7.53, 7.681, 22.153], [5.002, 4.18, 21.958], [10.254, 0.681, 21.955], [2.112, 6.486, 16.655], [10.299, 5.934, 23.908], [3.486, 4.145, 16.582], [2.584, 4.273, 14.661], [0.856, 2.22, 20.221], [2.28, 7.685, 22.147], [2.282, 0.684, 22.15], [1.455, 1.046, 14.356], [6.416, 2.427, 22.441], [5.091, 7.404, 19.841], [1.164, 9.434, 22.436], [8.938, 9.116, 16.897], [5.056, 0.969, 19.818], [10.294, 9.434, 23.91], [1.167, 2.433, 22.438], [2.605, 2.434, 23.967], [8.681, 1.195, 18.568], [1.438, 9.329, 16.458], [6.224, 7.892, 18.057], [6.135, 0.449, 18.101], [5.041, 9.43, 23.908], [9.004, 4.178, 23.538], [5.047, 2.43, 23.915], [5.049, 5.934, 23.914], [7.852, 9.43, 23.974], [2.281, 4.183, 22.151], [0.886, 6.148, 20.285], [2.233, 6.167, 18.866], [10.253, 4.179, 21.953], [-0.001, 7.833, 16.31], [9.044, 2.772, 15.403], [8.543, 3.908, 18.552], [7.912, 8.776, 14.194], [4.831, 3.393, 15.287], [4.452, 9.206, 12.051], [10.189, 9.207, 14.575], [7.348, 5.359, 16.403], [6.024, 9.413, 20.204], [2.386, 2.318, 16.622], [0.754, 5.102, 14.062], [3.661, 5.827, 20.207], [0.574, 5.705, 12.072], [6.598, 7.485, 14.964], [2.605, 1.426, 15.418], [9.352, 6.786, 14.856], [3.362, 7.986, 18.87], [9.272, 4.247, 14.892], [9.298, 4.461, 10.806], [8.89, 5.37, 18.376], [4.139, 4.287, 14.16], [-0.132, 0.426, 16.176], [9.724, 6.783, 11.001], [5.658, 1.71, 16.311], [1.466, 9.273, 13.316], [0.973, 9.498, 20.245], [0.365, 4.117, 11.441], [7.714, 2.406, 16.363]]}, "notes_on_the_results": {"known_limit": "Where our DFT code holds a lanthanide's 4f shell in the core, it uses pslibrary's PAW files with an added f projector. That projector was set by agreement with VASP, so a repeat in VASP isn't wholly independent. "}, "run_times": ["melt and quench of 2 cells with the learned potential PET-MAD, 64 runs (171 atoms): 2,297 to 5,352 s each on 4 vCPUs (AMD EPYC, Intel Xeon).", "r²SCAN relaxation in our DFT code, 128 runs (171 atoms): 134 to 730 s each on 16 vCPUs (AMD EPYC, Intel Xeon).", "HSE06 single point in our DFT code, 4 runs (171 atoms): 404 to 484 s each on 16 vCPUs (AMD EPYC)."]}